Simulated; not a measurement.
{"formula": "Y2Co3Al", "space_group": "P6_3/mmc", "property": "relaxed structure and formation energy", "method": {"name": "r²SCAN", "program": "dft", "known_error": "On magnetic metals in our tests, it missed measured formation enthalpies by 0.08 eV per atom and volumes by 2% on average. Its competing phases and elements may have used any of our builds. Put on one zero, their energies agreed within 0.13 meV per atom in nine of ten, but about one magnetic run in fifty ended in another state."}, "notes": ["A learned potential took the relaxation's first steps, and DFT finished it. No distortion of lower symmetry was looked for, except any that an order of spins or orbitals brings, so the crystal may be unstable against one.", "The hull is built from a list of measured and predicted phases of these elements, in the same method. Most of those were relaxed by a learned potential and then loosely by DFT, which in a few left the potential's cell as it was.", "In our tests the cohesive energies of 22 transition metals missed by 0.4 eV per atom on average, and a compound carries its elements' errors in proportion.", "The states at the Fermi level are averaged over about 0.1 eV.", "The formation energy is relative to hcp Y (ferromagnetic in r²SCAN, unlike the real metal; the moments lower that metal by about 40 meV per Y atom), ferromagnetic fcc Co (lower in r²SCAN than its usual form) and fcc Al.", "r²SCAN puts the magnetic metals Cr, Fe and Co too low in energy beside many of their compounds, so one that has been made can seem unstable, most of all where that element is among its competing phases. In our tests, the formation energies of CoSb, Co₂P, Zr₂Co, HfCo₂, FeGe, FeSi and Cr₃Si lay about 0.1 to 0.2 eV per atom above measured ones, but those of Pt's alloys with Cr or Fe (CrPt₃, FePt, FePt₃ and Fe₃Pt) lay about as far below.", "r²SCAN can give a metal moments that are too large, or that the real one lacks, and can choose the wrong order."], "values": {"formation_energy_eV_per_atom": -0.223, "energy_above_hull_meV_per_atom": 37, "cohesive_energy_eV_per_atom": 4.56, "band_gap_eV": 0.0, "states_at_fermi_level_per_eV_per_atom": 0.59, "unenhanced_sommerfeld_coefficient_mJ_per_K2_per_mol_of_atoms": 1.39, "density_g_per_cm3": 6.3, "volume_Å3_per_atom": 16.76, "magnetic_order": "ferromagnetic", "kind_of_order_is_decided_in_this_method": true, "net_moment_μB_per_formula_unit": 3.93, "dimensions_of_bonding": 3, "is_polar": false, "nearest_neighbours_Å": {"Co–Co": 2.5, "Co–Al": 2.66, "Y–Co": 3.03}, "neighbours": {"Y": "9 Co (6 at 3.03 and 3 at 3.12 Å), 3 Al at 3.05 Å and 4 Y (1 at 3.12 and 3 at 3.22 Å)", "Co": "4 Co (2 at 2.50 and 2 at 2.68 Å), 2 Al at 2.66 Å and 6 Y (4 at 3.03 and 2 at 3.12 Å) [icosahedron]", "Al": "6 Co at 2.66 Å and 6 Y at 3.05 Å [icosahedron]"}, "lowest_mixture_of_other_formulas": [{"formula": "Y3Co8", "space_group": "Im-3m", "share_of_atoms": 0.504, "formation_energy_eV_per_atom": -0.14, "structure_is_by_analogy": true}, {"formula": "Y7Co6Al7", "space_group": "P4/mbm", "share_of_atoms": 0.426, "formation_energy_eV_per_atom": -0.397, "structure_is_by_analogy": true}, {"formula": "Y8CoAl3", "space_group": "P6_3mc", "share_of_atoms": 0.07, "formation_energy_eV_per_atom": -0.295, "structure_is_by_analogy": true}], "energy_above_that_mixture_meV_per_atom": 37}, "structure": {"cell": {"a": 5.183, "c": 8.644}, "sites": [["Y", "4f", "1/3", "2/3", 0.0694], ["Co", "6h", 0.8277, 0.6554, 0.25], ["Al", "2a", 0, 0, 0]], "relaxed_in": "r²SCAN", "before_relaxation": {"source": "a calculated one from the Alexandria database", "space_group": "P6_3/mmc", "cell": {"a": 5.29, "c": 8.001}, "sites": [["Y", "4f", "1/3", "2/3", 0.0629], ["Co", "6h", 0.8275, 0.655, 0.25], ["Al", "2a", 0, 0, 0]]}}, "notes_on_the_results": {"notes": ["Another structure of this formula, one from the Materials Project in space group R-3m, lies 12 meV per atom above the crystal."]}, "run_times": {"relaxation_and_ground_state": ["The learned potential PET-OMat, first guess at the structure, which DFT may not use (12 atoms): 10 s on 4 vCPUs (Intel Xeon).", "r²SCAN single point, 7 runs (12 atoms): from 10 s (320 k-points, light settings) to 31 s (320 k-points, spin-polarised, light settings) on 4 vCPUs (AMD EPYC), summing to 2.3 min.", "r²SCAN single point, 14 runs (spin-polarised): from 12 s to 51 s (both of those: 12 atoms, 320 k-points, light settings) on 16 vCPUs (AMD EPYC), summing to 5.8 min.", "r²SCAN relaxation, 3 runs (12 atoms, 245 k-points, spin-polarised): from 10 s (2 steps) to 46 s (8 steps) on 16 vCPUs (AMD EPYC), summing to 76 s.", "r²SCAN single point with band energies (12 atoms, 600 k-points, bands at 125 k-points, spin-polarised): 25 s on 16 vCPUs (AMD EPYC).", "Together these used 2.2 vCPU-hours."]}}